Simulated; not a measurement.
{"formula": "ZnPt2O6", "space_group": "P-31m", "property": "orbital make-up of the electronic states", "method": {"name": "r²SCAN, with Löwdin's projections of the states", "program": "our DFT code", "known_error": "In our tests on 61 crystals, our DFT code and VASP agreed within 0.05 eV on a centre and 1 point on a share nine times in ten, but another choice of orbitals often changes a share by 10 to 60% of itself, and typically moves a centre by 0.1 eV, or by 0.3 for an early metal's d and 0.7 for a metal's p."}, "notes": ["Our DFT code projects the states on free atoms' orbitals, made orthogonal by Löwdin's method, and our own script averages over energy, so counts and shares are approximate.", "A shell's centre is the mean energy of the middle 80% of its filled states, over all its element's atoms, and its marks are the means around their 10% and 90% points. Its count includes its share of the bonds, so a formally empty shell has one too.", "What a shell has below the lowest energy that is counted, as in the 2s bands of N, O and F, is left out, so its count can be short.", "In our tests against measurement (in arXiv:1505.05245 and arXiv:2007.11150), r²SCAN put the d states of Zn and Cd 1.6 to 3.2 eV too high.", "Energies are from the Fermi level, and states are counted down to −12 eV, or −17 for Zn 3d. A shell may have gaps between its marks, so its centre is a mean and needn't be a level. Weight in a distant band can pull a mark far out, and the centre too.", "Densities of states are of both spins, and are converged to about 5%, except beside narrow peaks and in dips. Those at the Fermi level are averaged over about 0.1 eV, so beside a steep edge they take in its tail.", "The rest of the states lies in shells that aren't named, such as most elements' outer s, or in no orbital, as between the atoms. Most metals' empty p shells aren't projected on, so their neighbours' counts and shares take in part of that weight.", "These states are calculated without spin–orbit coupling, which would split Pt 5d.", "The remaining notes are on the crystal's structure and ground state.", "Without a U, r²SCAN can turn an insulating oxide or halide with moments into a metal.", "r²SCAN can give a metal moments that are too large, or that the real one lacks, and can choose the wrong order."], "caution": "The crystal's structure or ground state is in some doubt; see the notes after the results.", "values": {"filled_shells": {"Zn 3d": {"electrons_per_atom": 9.9, "centre_eV": -4.93, "lower_mark_eV": -6.3, "upper_mark_eV": -3.3}, "Pt 5d": {"electrons_per_atom": 7.4, "centre_eV": -4.47, "lower_mark_eV": -7.4, "upper_mark_eV": -0.7}, "O 2p": {"electrons_per_atom": 4.8, "centre_eV": -3.82, "lower_mark_eV": -7.2, "upper_mark_eV": -0.8}}, "states_at_the_fermi_level_per_eV_per_atom": 0.32, "mean_states_per_eV_per_atom_in_ranges_from_the_fermi_level": {"−1.5 to 0 eV": 0.68, "−0.3 to 0 eV": 0.41, "0 to 0.3 eV": 0.43, "0 to 1.5 eV": 0.15}, "shares_at_the_fermi_level_percent": {"O 2p": 66, "Pt 5d": 29, "Zn 3d": 1, "the rest": 3}, "states_at_the_fermi_level_per_eV_per_atom_of_its_element": {"Zn 3d": 0.042, "Pt 5d": 0.43, "O 2p": 0.32}}, "structure": {"cell": {"a": 5.154, "c": 4.284}, "sites": [["Zn", "1a", 0, 0, 0], ["Pt", "2d", "1/3", "2/3", 0.5], ["O", "6k", 0.3496, 0, 0.255]], "relaxed_in": "r²SCAN", "starting_structure": "a calculated one from the Alexandria database"}, "ground_state": {"method": "r²SCAN", "program": "our DFT code", "energy_above_hull_meV_per_atom": 124, "magnetic_order": "ferromagnetic"}, "notes_on_the_results": {"notes": ["Within 1.5 eV of the Fermi level the density of states, per eV and atom and averaged over about 0.1 eV, is highest (1.04) at −0.40 eV. Within 1.5 eV of the Fermi level it is lowest (0.000) at +1.15 eV.", "The remaining notes are on the crystal's structure and ground state.", "The Pt ions lie on a symmetry axis and, by a rough count from the net moment, may have their d level partly filled, and no run started from a Jahn–Teller distortion that alternates from ion to ion. So r²SCAN could have missed a gap that needs such a distortion, or an order of the orbitals or charges.", "Spin–orbit coupling takes the ground state's density of states at the Fermi level from 0.32 to 0.45 per eV per atom."]}, "run_times": {"this_property": ["Our DFT code, r²SCAN single point with density of states (9 atoms, 8×8×8 k-mesh, 15×15×15 k-mesh for the density of states, spin-polarised): 28 s on 16 vCPUs (AMD EPYC)."]}}